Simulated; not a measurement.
{"formula": "Ba2Cu(PO4)2", "space_group": "C2/m", "property": "magnetic ground state among collinear orders", "method": {"name": "r²SCAN", "program": "dft", "known_error": "On insulators without a U in our tests, it told rightly whether a magnet has a net moment or is an antiferromagnet in 124 of 135, missed measured ordered moments by 0.4 μB on average, and gave an order to 9 of 22 that really have none. Its competing phases and elements may have used one too. Put on one zero, their energies agreed within 0.13 meV per atom in nine of ten, but about one magnetic run in fifty ended in another state."}, "notes": ["The moments are spins alone, and a site's is that within a sphere whose radius is about 0.4 of its atom's shortest bond.", "A label such as O3 counts that element's sites, in the structure's order."], "caution": "Some of these results are doubtful; see the notes after them.", "structure": {"cell": {"a": 12.2, "b": 5.142, "c": 6.896, "beta": 105.62}, "sites": [["Ba", "4i", 0.3262, 0, 0.2855], ["Cu", "2a", 0, 0, 0], ["P", "4i", 0.3673, 0, 0.7987], ["O", "4i", 0.2456, 0, 0.6581], ["O", "4i", 0.4539, 0, 0.6769], ["O", "8j", 0.1215, 0.2561, 0.0622]], "relaxed_in": "r²SCAN", "starting_structure": "a calculated one from the Open Quantum Materials Database"}, "values": {"magnetic_order": "antiferromagnetic", "kind_of_order_is_decided_in_this_method": true, "net_moment_μB_per_formula_unit": 0.0, "site_moments_μB": {"Cu": [0.68, -0.68], "O3": [0.05, -0.05]}, "list_of_orders": [{"order": "the ground state's order (spins opposed in all of the Cu–Cu pairs at 5.14 Å, half at 6.62 Å and none at 6.90 Å)", "energy_meV_per_magnetic_atom": -14.8}, {"order": "spins opposed in all of the Cu–Cu pairs at 5.14 Å, half at 6.62 Å and all at 6.90 Å", "energy_meV_per_magnetic_atom": -14.8}, {"order": "spins opposed in none of the Cu–Cu pairs at 5.14 Å, all at 6.62 Å and none at 6.90 Å", "energy_meV_per_magnetic_atom": -0.2}, {"order": "spins opposed in none of the Cu–Cu pairs at 5.14 Å, all at 6.62 Å and all at 6.90 Å", "energy_meV_per_magnetic_atom": -0.2}, {"order": "parallel spins", "energy_meV_per_magnetic_atom": 0}]}, "ground_state": {"method": "r²SCAN", "program": "dft", "energy_above_hull_meV_per_atom": 0}, "notes_on_the_results": {"notes": ["By their coarse meshes of k-points, the list's energies can be several meV off.", "The crystal's relaxation began in space group P-1 with 13 atoms in the primitive cell, and ended within 0.03 Å of the higher symmetry of space group C2/m.", "Spins are opposed in all of the Cu–Cu pairs at 5.14 Å and in half at 6.62 Å. The spins form alternating (1 −1 0) layers, 4.7 Å apart.", "This is the lowest state found from seven collinear starts. The list's distances and energies, per Cu, are from rougher runs with fewer k-points, on the structure relaxed from parallel spins. With the two compared states relaxed and with the full k-points, this state lies 15.0 meV per Cu below parallel spins. The list leaves out further states, from 0.0 up.", "Without a U, the gap in r²SCAN of a compound with moments on an open d shell can be several times too narrow."]}}